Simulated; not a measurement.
{"formula": "AgCd2AlO4", "space_group": "I-42m", "property": "point defect", "of": {"defect": "N on O's site"}, "method": {"name": "r²SCAN supercell at one k-point, searched from several starting structures in PBEsol, corrected for its size, and set against HSE06's band edges", "program": "VASP 6.6.1, with our DFT code for the band edges and the permittivity, and pydefect 0.10.1 for the correction", "known_error": "Twenty-four acceptors' levels were 0.26 eV from measured ones on average, and mostly too deep; formation energies were 0.5 eV off for Schottky and Frenkel pairs, nearly all in halides, and a like calculation of neutral oxygen vacancies was 0.8 eV off."}, "notes": ["Charges from +1 to −1 were calculated, in a supercell of 64 atoms whose images lie 10.2 Å apart. There, at one mean-value k-point, away from Γ, VASP relaxed nine defect structures with PBEsol, and then, with r²SCAN, the best at each charge that the defect held. A relaxation stops, often at its first step in the second functional, once it is predicted to gain under 4 meV more in the first or 8 meV in the second, and that gain is counted. One that runs out of steps may have up to 50 meV left. The size correction (after Kumagai and Oba) uses a static permittivity of 9.7 to 19.1 by axis.", "The remaining notes are on the crystal's structure and ground state.", "r²SCAN puts Cu's and Ag's filled d levels too high, so such a compound's gap is typically 0.8 to 1.5 eV too narrow, and can close."], "caution": "Some of these results are doubtful; see the notes after them.", "values": {"host_band_gap_eV": 1.36, "stable_charges": [0], "further_charges_may_be_stable": true, "transition_levels": [], "formation_energy_with_fermi_level_at_valence_band_top_eV": {"+1": 5.33, "0": 4.51, "-1": 5.95}, "formation_energy_with_fermi_level_in_mid_gap_eV": 4.51, "growth_for_these_energies": {"chemical_potentials_from_elements_at_0_K_eV": {"N": -1.03, "O": -0.92}, "in_equilibrium_with": ["the phases into which the crystal would decompose, in its place", "elemental Ag", "N₂ gas at 1000 K and 1 bar", "solid AgAlO₂ from the Materials Project", "solid Al₂O₃ from the Materials Project"]}, "unpaired_electrons": {"0": 1}}, "structure": {"cell": {"a": 5.116, "c": 8.756}, "sites": [["Ag", "2a", 0, 0, 0], ["Cd", "4d", 0, 0.5, 0.25], ["Al", "2b", 0, 0, 0.5], ["O", "8i", 0.2011, 0.2011, 0.3854]], "relaxed_in": "r²SCAN", "starting_structure": "a calculated one from the Alexandria database"}, "ground_state": {"method": "r²SCAN", "program": "our DFT code", "energy_above_hull_meV_per_atom": 93, "magnetic_order": "none"}, "notes_on_the_results": {"notes": ["Aligned by the mean electrostatic potential, HSE06's valence-band top lies 0.81 eV below r²SCAN's, and its conduction-band bottom 0.30 eV above r²SCAN's, whose gap is 0.25 eV with the supercell's settings. Unless it is said below, a deep level stays put while those edges move, so its depth changes by that edge's shift.", "The defect is neutral at every Fermi level, with no level in the gap. No negative state was found to be stable in the gap (though the crossing (0/−1) lies only 0.08 eV inside the conduction band).", "At a charge of 0, with one unpaired electron and 70% of the atoms' spin on one N and one Ag, it has 1 Al at 1.85 Å, 1 Ag at 2.11 Å and 2 Cd at 2.20 Å, where O had 1 Al at 1.77 Å, 2 Cd at 2.19 Å and 1 Ag at 2.38 Å.", "By these energies the crystal can't form from O₂ at 1000 K and 1 bar (−1.10 eV for O), so, of the growths that its competing phases allow, the one that needs the least of that gas is taken, whether or not it is the best. These energies put the crystal 93 meV per atom above its competing phases of other formulas, so it is taken as level with them, which narrows the chemical potentials' range or fixes them.", "No growth is in equilibrium with so unstable a crystal. Its own atoms' chemical potentials are on average 0.09 eV higher than those that are used, and one element's may be many times that, which would shift the formation energies, but not the levels.", "In our runs such a defect very seldom keeps an odd electron at every Fermi level, so another stable charge and its level may well have been missed. Only the nearest neighbours are listed, so longer bonds may be left out."]}, "run_times": {"this_property": ["Our DFT code, r²SCAN single point (8 atoms, 75 k-points): 6 s on 4 vCPUs (AMD EPYC).", "Our DFT code, HSE06 single point with band energies (8 atoms, 147 k-points, bands at 2 k-points): 8.9 min on 16 vCPUs (AMD EPYC).", "Our DFT code, r²SCAN single point with band energies (8 atoms, 6×6×6 k-mesh, bands at 4 k-points): 7 s on 4 vCPUs (AMD EPYC).", "Our DFT code, r²SCAN DFPT Γ-point phonons, permittivity and Born charges with their ground state (8 atoms, 300 k-points, 9×9×9 k-mesh for the density and further k-points of its own for the field's response): 67 s on 16 vCPUs (AMD EPYC).", "Our DFT code, r²SCAN DFPT Γ-point phonons with their ground state (8 atoms, 12×12×12 k-mesh): 79 s on 16 vCPUs (AMD EPYC).", "pydefect, finite-size charge corrections, 13 runs: 2 to 3 s each on 4 vCPUs (AMD EPYC), summing to 29 s.", "Its runs, timed or not, include those on the perfect crystal, and any on an element, but not those behind its hull of competing phases."]}}